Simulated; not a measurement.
{"formula": "Cu2HgO4", "space_group": "I4_1/amd", "property": "Raman spectrum", "method": {"name": "harmonic modes at Γ, from force constants, Born charges and Raman tensors by perturbation theory in r²SCAN, with Placzek's formula for a powder's areas at 532 nm and 300 K, off resonance", "program": "The DFT code, with our own scripts for the modes, their symmetries and their areas", "known_error": "In our tests on 40 insulators, half of 110 measured Raman lines were met within 1.4%, and nine in ten within 7%; the line of largest area was the one that is measured strongest in 8 of 10 crystals (whose spectra we took from memory), and no efficiency was set against a measured one."}, "notes": ["Strongest means of largest area. Widths aren't calculated, and a narrow line may stand taller.", "Only a few kinds of bond are examined in naming a mode's motion, so it may also stretch others.", "The values leave out spin–orbit coupling.", "The remaining notes are on the crystal's structure and ground state.", "r²SCAN binds monovalent Cu in oxides too weakly against divalent Cu and the metal, by about 0.1 eV for each Cu atom in our test against measurement. So it makes Cu₂O unstable against CuO and Cu, though the real one is stable.", "In our tests on oxides and fluorides of Cu or Ag that is beyond divalent, the gap in r²SCAN was typically 45 to 65% narrower than HSE06's, which may itself be too wide."], "caution": "Some of these results are doubtful; see the notes after them.", "structure": {"origin_choice": 2, "cell": {"a": 5.452, "c": 11.724}, "sites": [["Cu", "8c", 0, 0, 0], ["Hg", "4b", 0, 0.25, 0.375], ["O", "16h", 0, 0.0283, 0.7651]], "relaxed_in": "r²SCAN", "starting_structure": "a guess, made by putting other elements into another crystal's structure, and relaxing or resizing it with learned potentials"}, "values": {"lines_allowed_by_symmetry": 10, "strongest_line_cm-1": 623, "strongest_line_percent_of_area": 64, "strongest_line_efficiency_1e-9_per_cm_per_sr": 6900, "total_efficiency_1e-9_per_cm_per_sr": 11000, "lines": [{"frequency_cm-1": 47, "symmetry": "Eg", "area_percent_of_strongest": null, "kinetic_energy_and_motion": "Hg 98%"}, {"frequency_cm-1": 85, "symmetry": "B1g", "area_percent_of_strongest": "<1", "kinetic_energy_and_motion": "Hg 86%"}, {"frequency_cm-1": 255, "symmetry": "Eg", "area_percent_of_strongest": 15, "kinetic_energy_and_motion": "O 98%"}, {"frequency_cm-1": 290, "symmetry": "B1g", "area_percent_of_strongest": 11, "kinetic_energy_and_motion": "O 86%"}, {"frequency_cm-1": 305, "symmetry": "A1g", "area_percent_of_strongest": 11, "kinetic_energy_and_motion": "O 100%"}, {"frequency_cm-1": 451, "symmetry": "Eg", "area_percent_of_strongest": 2, "kinetic_energy_and_motion": "O 100%; stretches Cu–O"}, {"frequency_cm-1": 475, "symmetry": "B2g", "area_percent_of_strongest": 12, "kinetic_energy_and_motion": "O 100%; stretches Cu–O"}, {"frequency_cm-1": 573, "symmetry": "Eg", "area_percent_of_strongest": 2, "kinetic_energy_and_motion": "O 100%; stretches Cu–O"}, {"frequency_cm-1": 623, "symmetry": "A1g", "area_percent_of_strongest": 100, "kinetic_energy_and_motion": "O 100%; stretches Cu–O"}, {"frequency_cm-1": 624, "symmetry": "B1g", "area_percent_of_strongest": 3, "kinetic_energy_and_motion": "O 99%; stretches Cu–O"}], "optical_modes_by_where_symmetry_allows_them": {"Raman": "2A1g + 3B1g + B2g + 4Eg", "infrared": "4A2u + 6Eu", "neither Raman nor infrared": "2A1u + A2g + 2B1u + 4B2u"}, "mean_electronic_permittivity": 8.23}, "ground_state": {"method": "r²SCAN", "program": "dft", "energy_above_hull_meV_per_atom": 40, "magnetic_order": "none"}, "notes_on_the_results": {"notes": ["Its lines under 50 cm⁻¹ aren't counted among the strongest, in the shares or in the efficiencies. They lie close to the laser's own line, and their areas go nearly as the inverse square of an unsure frequency. As calculated, and in percent of the strongest line above 50 cm⁻¹, the area is under 1 at 47 cm⁻¹.", "In the vibration at 623 cm⁻¹, with the largest move of an atom taken as 0.1 Å, the first-order changes of length include +0.06 Å for Cu–O (1.83 Å long) and −0.08 Å for Hg–O (2.24 Å long).", "With a least direct gap of only 1.12 eV in r²SCAN, the Raman strengths are rough, and in our test a gap of 1.2 eV gave ZnO the wrong strongest line. They grow fast as a gap narrows, so any error in the gap shows in them, and a laser of 2.33 eV that is near the real gap, or above it, gives other strengths, by resonance.", "The lowest frequency is too near zero to tell whether the crystal would distort, since for such a vibration a real one under 20 cm⁻¹ can't be told from an imaginary one.", "The polar mode at 16 cm⁻¹ is so soft that a small error in the forces would move it far.", "A separate calculation of its harmonic spectrum, by frozen waves, found no imaginary mode at its own wavevectors.", "The remaining notes are on the crystal's structure and ground state.", "Another structure of this formula, one built by analogy with a form of Cu₂CdO₄, in space group I4_1/a, lies 40 meV per atom below the crystal."]}, "run_times": {"this_property": ["r²SCAN DFPT Γ-point phonons, permittivity and Born charges with their ground state (14 atoms, 147 k-points, further k-points of its own for the field's response): 50 s on 16 vCPUs (AMD EPYC).", "r²SCAN DFPT Γ-point phonons with their ground state (14 atoms, 600 k-points): 1.8 min on 16 vCPUs (AMD EPYC).", "r²SCAN DFPT Raman tensors and χ⁽²⁾ with their ground state (14 atoms, 5×5×5 k-mesh, further k-points of its own for the field's response): 1.7 min on 16 vCPUs (Intel Xeon).", "Together these used 70 vCPU-minutes."]}}